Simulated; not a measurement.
{"series": "Defects on Si's site in Si, at a charge of +2, as scatterers of heat", "what_changes": "the guest", "about": "These values are gathered from the members' own records, and the series may have further members that aren't given here. A pair of members is compared in the methods that have both. The methods disagree on it if two put it in opposite orders, each by more than any stated margin, and it's otherwise too close to tell if one is within that margin. Signs are counted likewise. A percentage is null where the mean size is within the margin. Agreement between methods doesn't show that they're right.", "quantities": [{"quantity": "the thermal resistivity that 1e20 defects per cm³ add at 300 K, in m K/kW", "methods_and_checks": ["Each value is from VASP's force constants in that method, our T-matrix for one defect, and phono3py's Boltzmann equation, with our own sum over the three lowest branches. HSE06 and PBEsol take part of their force constants from r²SCAN, so the three aren't independent. Scattering by free carriers is left out, and for dopants that give them the measured added resistivity is typically four times r²SCAN's. For other impurities r²SCAN's is typically off by a factor of 1.6, either way. Both missed our pass mark of 1.5. Defects nearly always lower the conductivity, so the tally of signs says little here."], "members": [{"member": "a vacancy", "note": "It's rough in every method, for a reason that its own record gives.", "r²SCAN": 15.7, "HSE06": 17.0, "PBEsol": 21.0}, {"member": "S", "r²SCAN": 2.15, "HSE06": 1.91, "PBEsol": 1.89}, {"member": "Cl", "note": "It's rough in r²SCAN, for a reason that its own record gives.", "r²SCAN": 17.1}, {"member": "Se", "r²SCAN": 5.8, "HSE06": 5.37, "PBEsol": 6.09}, {"member": "Br", "r²SCAN": 12.1, "HSE06": 12.0, "PBEsol": 12.0}, {"member": "Te", "r²SCAN": 9.13, "HSE06": 8.81, "PBEsol": 10.1}, {"member": "I", "r²SCAN": 13.2, "HSE06": 12.9, "PBEsol": 15.3}], "agreement": {"all methods": {"on_each_member's_sign": {"agree": 6, "disagree": 0}, "on_each_pair's_order": {"agree": 15, "disagree": 0}}, "HSE06 against r²SCAN": {"on_each_member's_sign": {"agree": 6, "disagree": 0}, "on_each_pair's_order": {"agree": 15, "disagree": 0}, "mean_difference": -0.015, "mean_absolute_difference_as_percent_of_the_mean_size": 4.6, "mean_absolute_difference_in_changes_between_members_as_percent_of_their_mean_size": 10.1}, "PBEsol against r²SCAN": {"on_each_member's_sign": {"agree": 6, "disagree": 0}, "on_each_pair's_order": {"agree": 15, "disagree": 0}, "mean_difference": 1.38, "mean_absolute_difference_as_percent_of_the_mean_size": 15.5, "mean_absolute_difference_in_changes_between_members_as_percent_of_their_mean_size": 37.8}}}, {"quantity": "the fall in the conductivity, as a mean over directions, at 300 K with 1e20 defects per cm³, in per cent", "methods_and_checks": ["Each value is from VASP's force constants in that method, our T-matrix for one defect, and phono3py's Boltzmann equation, with our own sum over the three lowest branches. HSE06 and PBEsol take part of their force constants from r²SCAN, so the three aren't independent. Scattering by free carriers is left out, and for dopants that give them the measured added resistivity is typically four times r²SCAN's. For other impurities r²SCAN's is typically off by a factor of 1.6, either way. Both missed our pass mark of 1.5. Defects nearly always lower the conductivity, so the tally of signs says little here."], "members": [{"member": "a vacancy", "note": "It's rough in every method, for a reason that its own record gives.", "r²SCAN": 71.3, "HSE06": 74.0, "PBEsol": 72.8}, {"member": "S", "r²SCAN": 25.4, "HSE06": 24.2, "PBEsol": 19.4}, {"member": "Cl", "note": "It's rough in r²SCAN, for a reason that its own record gives.", "r²SCAN": 73.1}, {"member": "Se", "r²SCAN": 47.9, "HSE06": 47.3, "PBEsol": 43.7}, {"member": "Br", "r²SCAN": 65.8, "HSE06": 66.7, "PBEsol": 60.5}, {"member": "Te", "r²SCAN": 59.2, "HSE06": 59.6, "PBEsol": 56.2}, {"member": "I", "r²SCAN": 67.8, "HSE06": 68.4, "PBEsol": 66.1}], "agreement": {"margin": 1.0, "all methods": {"on_each_member's_sign": {"agree": 6, "disagree": 0}, "on_each_pair's_order": {"agree": 15, "disagree": 0}}, "HSE06 against r²SCAN": {"on_each_member's_sign": {"agree": 6, "disagree": 0}, "on_each_pair's_order": {"agree": 15, "disagree": 0}, "mean_difference": 0.467, "mean_absolute_difference_as_percent_of_the_mean_size": 1.9, "mean_absolute_difference_in_changes_between_members_as_percent_of_their_mean_size": 8.2}, "PBEsol against r²SCAN": {"on_each_member's_sign": {"agree": 6, "disagree": 0}, "on_each_pair's_order": {"agree": 15, "disagree": 0}, "mean_difference": -3.12, "mean_absolute_difference_as_percent_of_the_mean_size": 6.4, "mean_absolute_difference_in_changes_between_members_as_percent_of_their_mean_size": 16.7}}}, {"quantity": "the guest's mean stiffness against being moved alone, as a change in per cent from that of the atom that it replaces", "methods_and_checks": ["Each value is from VASP's force constants in that method, our T-matrix for one defect, and phono3py's Boltzmann equation, with our own sum over the three lowest branches. HSE06 and PBEsol take part of their force constants from r²SCAN, so the three aren't independent. Scattering by free carriers is left out, and for dopants that give them the measured added resistivity is typically four times r²SCAN's. For other impurities r²SCAN's is typically off by a factor of 1.6, either way. Both missed our pass mark of 1.5."], "members": [{"member": "S", "r²SCAN": -52.0, "HSE06": -48.0, "PBEsol": -50.0}, {"member": "Cl", "note": "It's rough in r²SCAN, for a reason that its own record gives.", "r²SCAN": -86.0}, {"member": "Se", "r²SCAN": -43.0, "HSE06": -40.0, "PBEsol": -42.0}, {"member": "Br", "r²SCAN": -88.0, "HSE06": -87.0, "PBEsol": -85.0}, {"member": "Te", "r²SCAN": -30.0, "HSE06": -28.0, "PBEsol": -31.0}, {"member": "I", "r²SCAN": -73.0, "HSE06": -73.0, "PBEsol": -72.0}], "agreement": {"margin": 2.0, "all methods": {"on_each_member's_sign": {"agree": 5, "disagree": 0}, "on_each_pair's_order": {"agree": 10, "disagree": 0}}, "HSE06 against r²SCAN": {"on_each_member's_sign": {"agree": 5, "disagree": 0}, "on_each_pair's_order": {"agree": 10, "disagree": 0}, "mean_difference": 2.0, "mean_absolute_difference_as_percent_of_the_mean_size": 3.5, "mean_absolute_difference_in_changes_between_members_as_percent_of_their_mean_size": 6.8}, "PBEsol against r²SCAN": {"on_each_member's_sign": {"agree": 5, "disagree": 0}, "on_each_pair's_order": {"agree": 10, "disagree": 0}, "mean_difference": 1.2, "mean_absolute_difference_as_percent_of_the_mean_size": 2.8, "mean_absolute_difference_in_changes_between_members_as_percent_of_their_mean_size": 6.2}}}]}